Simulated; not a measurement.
{"material": "amorphous SiO₂/largely crystalline HfO₂ with an oxide layer of 75% Be and 25% Tb", "family": "dipole layers between amorphous silica and largely crystalline hafnia", "design": {"dopant": "Be", "codopant": "Tb", "share": 25}, "added_cations_1e14_per_cm2": {"Be": 5.44, "Tb": 1.81}, "method": "Learned potentials made this structure. NEP89 quenched the two films, and PET-MAD relaxed them, and then, with every mass set to 25 u, melted the middle of the stack at 5000 K, held it at 3200 K for 4.5 ps, cooled it to 1400 K in 9 ps and then to 100 K, and relaxed it. r²SCAN in our DFT code at 500 eV (PAW, Γ point, dipole correction) then relaxed it for up to 12 steps, towards 0.12 eV/Å. Atoms tagged 0 stayed where the potentials put them, and those tagged 2 moved as one body. The undoped stacks' and crystalline oxides' values were calculated beforehand in our DFT code, with the same PAW files. A threshold shift is the vacuum step of a blank, which is the same stack with a layer of HfO₂, less this stack's. The learned potential is poor for open 4f shells, so it melted Y in place of Tb, and only the DFT relaxation tells the two apart. There Tb is trivalent, with its 4f electrons held in the core, so their levels are left out of the gap.", "check_against_measurements": "This method missed its check: for six elements, differences between mean shifts were 0.32 V off, where 0.25 was allowed and predicting no change gives 0.44. That supports a large change's direction, and not its size. The other quantities are unchecked. No measured shift was compared for Be. No measured shift was compared for Tb.", "limits": "There is no silicon channel, gate metal or fixed charge, and the layer was put at the interface by hand. The potentials have no explicit long-range electrostatics. PET-MAD's energies favour large dipoles more than r²SCAN's do, so it probably exaggerates differences between layers. The slab's free faces can set its gap. The melt's height is fixed by an assumed volume for each oxide, which the added thickness mostly repeats.", "note": "This is one small glass. Its step scatters from glass to glass by 0.6 to 1.2 V, depending on the layer, so only the mean of many is a prediction. A state's shares are as our DFT code divides it among the atoms, and another division would give other shares.", "caution": "Some of these results are doubtful; see the notes after them.", "zero_of_the_shifts": "The blank only adds HfO₂ to HfO₂, which should shift nothing, yet its vacuum step lies 0.26 ± 0.05 V from that of the stack with no layer, for an unknown cause. So the zero of these shifts is unsure by about that much, and those from the blank were mostly more negative than the measured ones. This layer's mean shift is negative from the blank and positive from the stack with no layer, so the calculation doesn't show which way it moves a threshold.", "threshold_shift_of_all_cells_V": {"mean": -0.131, "standard_error": 0.073, "cells": 128, "mean_from_the_stack_with_no_layer": 0.133}, "r2SCAN": {"vacuum_step_hafnia_less_silica_eV": -1.158, "slab_gap_eV": 4.385, "highest_filled_state_shares": {"Si": 0.0, "O": 0.96, "Hf": 0.04, "Be": 0.0, "Tb": 0.0}, "lowest_empty_state_shares": {"Si": 0.01, "O": 0.41, "Hf": 0.57, "Be": 0.0, "Tb": 0.01}, "threshold_shift_V": -0.37, "largest_force_left_eV_per_angstrom": 0.056, "dopants": {"Be": {"effective_coordination_number": 3.09, "oxygen_bond_angstrom": 1.58, "share_of_its_oxygens_on_Si": 0.47, "share_of_its_oxygens_on_Hf": 0.6}, "Tb": {"effective_coordination_number": 5.94, "oxygen_bond_angstrom": 2.329, "share_of_its_oxygens_on_Si": 0.54, "share_of_its_oxygens_on_Hf": 0.77}}, "Si_O_Si_bridges": 38, "oxygens_on_one_Si": 20, "O_O_bonds": 0}, "structure_from_the_learned_potentials": {"cell_angstrom": [10.5, 10.5, 28.0], "elements": "Si O O O O O O O O O Si O Si O O Si Si Si O O O O Si O O O O O Si O O Si O O O Si Si O O O O O O O O Si O Si O O Si Si Si O Si Si Si Si O O Si O O Si O O O Si O O Si O O O Hf Hf Hf O O Hf Hf O O O O Hf O O O Hf O O Hf O O O Hf O O Hf Hf Hf O Hf O O O O Hf O Hf O O O Hf Hf O O O O Hf O Hf O Hf O O O O Hf O O O O O O O Hf O O O O Hf Hf O O Be Tb O Be Be Be O O O Be O Tb O O Be", "tags": "10111111100010110000100100100100111111000100100010111111100011001100011121121111111122221112121212122121122122222111212221212212122211211121122211111111111111111", "positions_angstrom": [[0.436, 5.93, 17.7], [1.604, 3.578, 8.654], [8.934, 1.541, 9.813], [1.2, 2.094, 10.782], [7.386, 6.1, 12.686], [8.054, 9.578, 9.687], [5.542, 3.518, 12.584], [6.077, 4.574, 10.186], [5.451, 9.354, 10.57], [5.848, 6.997, 9.017], [1.526, 3.075, 7.121], [8.261, 9.441, 5.39], [8.418, 1.529, 11.351], [1.726, 1.472, 7.056], [9.791, 6.67, 11.852], [0.672, 6.413, 10.931], [8.939, 3.014, 6.036], [4.393, 4.19, 7.063], [9.164, 0.213, 7.513], [5.529, 4.785, 6.005], [3.343, 0.464, 10.618], [5.599, 0.946, 6.219], [9.341, 0.075, 5.896], [1.693, 0.449, 12.849], [7.541, 5.536, 7.574], [2.897, 3.779, 6.458], [6.331, 4.619, 15.038], [0.413, 10.182, 5.634], [8.28, 0.438, 8.834], [1.852, 6.862, 11.961], [4.138, 5.215, 8.296], [7.196, 8.347, 6.022], [0.827, 4.84, 10.673], [7.598, 8.444, 11.869], [0.95, 9.948, 10.465], [0.105, 3.164, 14.662], [1.494, 8.838, 9.394], [8.096, 6.452, 15.438], [1.435, 9.415, 7.874], [3.192, 10.084, 5.986], [8.231, 4.339, 5.333], [9.541, 0.872, 12.29], [5.116, 2.912, 7.759], [6.744, 0.899, 8.548], [8.211, 6.691, 9.92], [7.1, 5.345, 6.015], [7.702, 2.66, 7.06], [7.386, 6.855, 8.518], [3.058, 8.559, 9.728], [7.171, 6.848, 5.335], [1.775, 3.535, 10.266], [5.052, 5.662, 9.596], [1.803, 0.654, 11.214], [7.943, 3.043, 11.754], [4.124, 9.787, 9.768], [8.16, 6.949, 11.527], [6.993, 9.614, 10.924], [1.708, 10.411, 6.617], [7.702, 8.119, 7.552], [9.097, 1.572, 5.244], [4.962, 2.547, 16.46], [4.097, 7.516, 13.193], [4.488, 10.1, 8.214], [6.295, 1.896, 7.357], [0.692, 7.43, 9.656], [1.75, 3.154, 14.724], [5.653, 8.899, 6.04], [4.717, 10.113, 6.605], [10.487, 3.394, 6.547], [3.237, 3.63, 10.908], [3.397, 6.406, 12.233], [4.151, 6.218, 10.837], [4.736, 6.058, 22.755], [1.325, 6.185, 19.071], [6.164, 6.463, 14.421], [6.175, 9.561, 21.229], [0.83, 9.298, 17.116], [3.7, 2.554, 19.126], [10.225, 1.582, 14.994], [8.166, 1.335, 16.048], [3.29, 7.794, 18.831], [4.052, 9.665, 15.188], [5.221, 7.767, 17.872], [9.636, 8.333, 14.205], [2.294, 6.06, 22.704], [0.925, 2.56, 21.223], [9.987, 9.559, 22.755], [5.06, 0.81, 20.937], [4.033, 5.862, 18.793], [5.221, 9.522, 16.839], [1.435, 9.493, 19.03], [10.309, 7.81, 20.941], [2.941, 7.976, 14.902], [5.061, 7.809, 20.942], [9.499, 9.945, 16.784], [10.31, 4.31, 20.939], [10.201, 10.308, 13.813], [2.294, 2.56, 22.697], [8.289, 10.362, 14.556], [8.841, 4.308, 22.332], [6.178, 2.559, 21.234], [7.837, 4.476, 16.648], [9.987, 6.059, 22.755], [8.284, 8.656, 15.702], [4.25, 6.368, 15.456], [5.06, 4.308, 20.941], [2.336, 0.807, 20.742], [6.318, 8.258, 15.375], [0.926, 6.06, 21.229], [2.295, 9.563, 22.702], [3.588, 4.307, 22.329], [7.546, 2.562, 22.711], [7.588, 4.305, 20.748], [7.664, 2.613, 14.43], [2.737, 4.2, 18.674], [2.904, 4.844, 15.246], [7.588, 0.815, 20.748], [0.979, 2.933, 18.898], [7.587, 7.809, 20.747], [4.736, 9.559, 22.753], [3.588, 0.808, 22.327], [8.984, 2.648, 17.349], [6.175, 6.058, 21.231], [9.692, 4.929, 18.021], [3.59, 7.808, 22.33], [7.545, 9.563, 22.702], [2.597, 8.057, 16.973], [2.338, 4.311, 20.743], [4.123, 9.73, 18.737], [8.84, 7.809, 22.331], [9.989, 2.558, 22.752], [10.309, 0.809, 20.937], [6.534, 2.683, 16.847], [3.463, 4.992, 13.12], [4.736, 2.557, 22.756], [6.996, 10.32, 16.835], [1.814, 0.628, 16.98], [2.883, 0.816, 18.677], [7.546, 6.06, 22.704], [1.655, 6.361, 14.664], [4.379, 1.103, 16.994], [2.338, 7.809, 20.747], [0.925, 9.56, 21.227], [8.841, 0.809, 22.332], [3.902, 3.768, 16.826], [7.085, 0.598, 11.55], [5.388, 6.228, 17.982], [2.734, 0.935, 14.959], [9.965, 3.688, 13.254], [4.1, 3.866, 12.136], [6.505, 3.776, 11.412], [10.111, 3.362, 18.182], [10.448, 7.303, 16.969], [6.656, 5.424, 17.813], [4.747, 2.434, 14.832], [6.028, 3.228, 14.095], [9.915, 4.34, 15.564], [9.96, 6.13, 14.178], [1.687, 5.049, 16.964], [1.381, 9.46, 14.993], [8.504, 3.163, 13.224]]}, "structure_after_r2SCAN": {"cell_angstrom": [10.5, 10.5, 28.0], "elements": "Si O O O O O O O O O Si O Si O O Si Si Si O O O O Si O O O O O Si O O Si O O O Si Si O O O O O O O O Si O Si O O Si Si Si O Si Si Si Si O O Si O O Si O O O Si O O Si O O O Hf Hf Hf O O Hf Hf O O O O Hf O O O Hf O O Hf O O O Hf O O Hf Hf Hf O Hf O O O O Hf O Hf O O O Hf Hf O O O O Hf O Hf O Hf O O O O Hf O O O O O O O Hf O O O O Hf Hf O O Be Tb O Be Be Be O O O Be O Tb O O Be", "tags": "10111111100010110000100100100100111111000100100010111111100011001100011121121111111122221112121212122121122122222111212221212212122211211121122211111111111111111", "positions_angstrom": [[0.521, 6.279, 17.582], [1.604, 3.578, 8.654], [8.945, 1.571, 9.765], [1.202, 2.175, 10.752], [7.467, 6.155, 12.664], [8.068, 9.593, 9.7], [5.597, 3.693, 12.526], [6.105, 4.59, 10.109], [5.462, 9.427, 10.591], [5.848, 6.997, 9.017], [1.526, 3.075, 7.121], [8.261, 9.441, 5.39], [8.455, 1.62, 11.307], [1.726, 1.472, 7.056], [9.833, 6.794, 11.805], [0.699, 6.492, 10.887], [8.939, 3.014, 6.036], [4.393, 4.19, 7.063], [9.164, 0.213, 7.513], [5.529, 4.785, 6.005], [3.358, 0.558, 10.535], [5.599, 0.946, 6.219], [9.341, 0.075, 5.896], [1.781, 0.607, 12.794], [7.541, 5.536, 7.574], [2.897, 3.779, 6.458], [6.388, 4.868, 14.981], [0.413, 10.182, 5.634], [8.28, 0.438, 8.834], [1.876, 6.976, 11.896], [4.138, 5.215, 8.296], [7.196, 8.347, 6.022], [0.854, 4.924, 10.631], [7.593, 8.487, 11.872], [0.976, 10.019, 10.46], [0.172, 3.416, 14.562], [1.512, 8.892, 9.401], [8.165, 6.688, 15.395], [1.435, 9.415, 7.874], [3.192, 10.084, 5.986], [8.231, 4.339, 5.333], [9.615, 1.043, 12.241], [5.116, 2.912, 7.759], [6.744, 0.899, 8.548], [8.23, 6.72, 9.904], [7.1, 5.345, 6.015], [7.702, 2.66, 7.06], [7.386, 6.855, 8.518], [3.071, 8.609, 9.764], [7.171, 6.848, 5.335], [1.793, 3.607, 10.259], [5.06, 5.67, 9.57], [1.836, 0.749, 11.162], [7.983, 3.14, 11.673], [4.14, 9.834, 9.77], [8.199, 7.015, 11.498], [7.007, 9.674, 10.936], [1.708, 10.411, 6.617], [7.702, 8.119, 7.552], [9.097, 1.572, 5.244], [5.05, 2.839, 16.363], [4.121, 7.744, 13.056], [4.488, 10.1, 8.214], [6.295, 1.896, 7.357], [0.7, 7.492, 9.61], [1.814, 3.439, 14.615], [5.653, 8.899, 6.04], [4.717, 10.113, 6.605], [10.487, 3.394, 6.547], [3.246, 3.708, 10.916], [3.435, 6.577, 12.168], [4.176, 6.264, 10.795], [4.881, 6.458, 22.608], [1.416, 6.589, 18.932], [6.263, 6.703, 14.369], [6.32, 9.962, 21.082], [0.946, 9.635, 17.007], [3.815, 2.896, 18.984], [10.302, 1.845, 14.922], [8.265, 1.609, 15.999], [3.407, 8.125, 18.706], [4.155, 9.925, 15.068], [5.327, 8.066, 17.744], [9.686, 8.581, 14.145], [2.44, 6.46, 22.557], [1.07, 2.961, 21.076], [10.132, 9.96, 22.608], [5.205, 1.211, 20.79], [4.119, 6.189, 18.667], [5.33, 9.812, 16.716], [1.566, 9.877, 18.908], [10.454, 8.211, 20.794], [3.026, 8.25, 14.797], [5.206, 8.209, 20.795], [9.614, 10.27, 16.682], [10.456, 4.711, 20.792], [10.273, 10.542, 13.791], [2.44, 2.961, 22.55], [8.358, 10.616, 14.52], [8.986, 4.709, 22.185], [6.323, 2.96, 21.087], [7.916, 4.761, 16.584], [10.132, 6.46, 22.608], [8.383, 8.919, 15.679], [4.335, 6.652, 15.354], [5.206, 4.709, 20.794], [2.481, 1.208, 20.595], [6.424, 8.528, 15.29], [1.071, 6.461, 21.082], [2.44, 9.964, 22.555], [3.734, 4.708, 22.183], [7.691, 2.963, 22.564], [7.734, 4.706, 20.601], [7.733, 2.866, 14.35], [2.842, 4.532, 18.542], [2.978, 5.111, 15.151], [7.733, 1.216, 20.601], [1.082, 3.3, 18.78], [7.732, 8.21, 20.6], [4.881, 9.959, 22.606], [3.734, 1.208, 22.18], [9.072, 2.959, 17.3], [6.32, 6.459, 21.084], [9.782, 5.277, 17.913], [3.735, 8.209, 22.184], [7.69, 9.964, 22.555], [2.684, 8.362, 16.862], [2.484, 4.712, 20.596], [4.252, 10.05, 18.618], [8.985, 8.21, 22.184], [10.134, 2.959, 22.605], [10.454, 1.21, 20.79], [6.619, 2.958, 16.761], [3.536, 5.187, 13.074], [4.881, 2.958, 22.609], [7.111, 10.586, 16.789], [1.933, 0.947, 16.84], [3.017, 1.142, 18.539], [7.691, 6.461, 22.557], [1.745, 6.638, 14.575], [4.482, 1.39, 16.88], [2.483, 8.21, 20.6], [1.07, 9.96, 21.08], [8.986, 1.21, 22.185], [3.993, 4.067, 16.709], [7.144, 0.663, 11.543], [5.464, 6.529, 17.859], [2.849, 1.218, 14.824], [10.017, 3.908, 13.154], [4.152, 4.042, 12.094], [6.552, 3.848, 11.348], [10.208, 3.712, 18.074], [10.51, 7.636, 16.831], [6.723, 5.708, 17.741], [4.824, 2.702, 14.745], [6.112, 3.47, 14.028], [9.99, 4.581, 15.477], [10.043, 6.383, 14.121], [1.757, 5.372, 16.857], [1.464, 9.715, 14.916], [8.564, 3.367, 13.127]]}, "notes_on_the_results": {"known_limit": "Where our DFT code holds a lanthanide's 4f shell in the core, it uses pslibrary's PAW files with an added f projector. That projector was set by agreement with VASP, so a repeat in VASP isn't wholly independent. "}, "run_times": ["melt and quench of 2 cells with the learned potential PET-MAD, 64 runs (161 atoms): 2,638 to 6,477 s each on 4 vCPUs (AMD EPYC, Intel Xeon).", "r²SCAN relaxation in our DFT code, 128 runs (161 atoms): 132 to 972 s each on 16 vCPUs (AMD EPYC, Intel Xeon).", "HSE06 single point in our DFT code, 4 runs (161 atoms): 801 to 875 s each on 16 vCPUs (AMD EPYC, Intel Xeon)."]}